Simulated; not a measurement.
{"formula": "YSc2Rh9", "space_group": "R-3m", "property": "relaxed structure and formation energy", "method": {"name": "r²SCAN", "program": "dft", "known_error": "On alloys and other crystals with few anions or none in our tests, it missed measured formation enthalpies by 0.05 eV per atom and volumes by 1.5% on average. Its competing phases and elements may have used any of our builds. Put on one zero, their energies agreed within 0.13 meV per atom in nine of ten, but about one magnetic run in fifty ended in another state."}, "notes": ["A learned potential took the relaxation's first steps, and DFT finished it. No distortion of lower symmetry was looked for, except any that an order of spins or orbitals brings, so the crystal may be unstable against one.", "The hull is built from a list of measured and predicted phases of these elements, in the same method. Most of those were relaxed by a learned potential and then loosely by DFT, which in a few left the potential's cell as it was.", "In our tests the cohesive energies of 22 transition metals missed by 0.4 eV per atom on average, and a compound carries its elements' errors in proportion.", "The states at the Fermi level are averaged over about 0.1 eV.", "A label such as Rh1 counts that element's sites, in the structure's order.", "The formation energy is relative to hcp Y (ferromagnetic in r²SCAN, unlike the real metal; the moments lower that metal by about 40 meV per Y atom), hcp Sc (ferromagnetic in r²SCAN, unlike the real metal; the moments lower that metal by about 40 meV per Sc atom) and fcc Rh.", "Our list of phases has no other structure of this formula, so none was compared."], "values": {"formation_energy_eV_per_atom": -0.564, "energy_above_hull_meV_per_atom": 67, "cohesive_energy_eV_per_atom": 5.66, "band_gap_eV": 0.0, "states_at_fermi_level_per_eV_per_atom": 0.91, "unenhanced_sommerfeld_coefficient_mJ_per_K2_per_mol_of_atoms": 2.13, "density_g_per_cm3": 9.34, "volume_Å3_per_atom": 16.37, "magnetic_order": "none", "dimensions_of_bonding": 3, "is_polar": false, "nearest_neighbours_Å": {"Rh–Rh": 2.56, "Sc–Rh": 2.94, "Y–Rh": 2.97}, "neighbours": {"Y": "18 Rh (6 at 2.97 and 12 at 3.36 Å) and 2 Sc at 3.59 Å", "Sc": "12 Rh (6 at 2.94, 3 at 3.05 and 3 at 3.17 Å), 3 Sc at 3.28 Å and 1 Y at 3.59 Å", "Rh1": "6 Rh at 2.59 Å and 6 Sc at 3.05 Å [icosahedron]", "Rh2": "9 Rh (3 at 2.62, 3 at 2.63 and 3 at 2.97 Å) and 3 Y at 2.97 Å", "Rh3": "7 Rh at 2.56 to 2.63 Å, 3 Sc (2 at 2.94 and 1 at 3.17 Å) and 2 Y at 3.36 Å [icosahedron]"}, "lowest_mixture_of_other_formulas": [{"formula": "ScRh3", "space_group": "Pm-3m", "share_of_atoms": 0.583, "formation_energy_eV_per_atom": -0.646, "structure_is_from": "the Materials Project"}, {"formula": "YRh2", "space_group": "Fd-3m", "share_of_atoms": 0.25, "formation_energy_eV_per_atom": -0.774, "structure_is_from": "the Materials Project"}, {"formula": "ScRh7", "space_group": "Fm-3m", "share_of_atoms": 0.167, "formation_energy_eV_per_atom": -0.364, "structure_is_from": "Alexandria"}], "energy_above_that_mixture_meV_per_atom": 67}, "structure": {"cell": {"a": 5.151, "c": 25.651}, "sites": [["Y", "3a", 0, 0, 0], ["Sc", "6c", 0, 0, 0.1398], ["Rh", "3b", 0, 0, 0.5], ["Rh", "6c", 0, 0, 0.3333], ["Rh", "18h", 0.1656, 0.8344, 0.2489]], "relaxed_in": "r²SCAN", "before_relaxation": {"source": "a calculated one from the Alexandria database", "space_group": "R-3m", "cell": {"a": 5.191, "c": 25.938}, "sites": [["Y", "3a", 0, 0, 0], ["Sc", "6c", 0, 0, 0.14], ["Rh", "3b", 0, 0, 0.5], ["Rh", "6c", 0, 0, 0.3335], ["Rh", "18h", 0.1655, 0.8345, 0.2487]]}}, "notes_on_the_results": {"notes": ["No lower state came from starting with parallel or opposed spins."]}, "run_times": {"relaxation_and_ground_state": ["The learned potential PET-MAD, first guess at the structure, which DFT may not use (12 atoms): 10 s on 4 vCPUs (AMD EPYC).", "r²SCAN single point, 19 runs (12 atoms): from 11 s (196 k-points, light settings) to 39 s (196 k-points, spin-polarised, light settings) on 4 vCPUs, summing to 7.6 min.", "r²SCAN single point, 2 runs (12 atoms, 196 k-points, spin-polarised, light settings): 14 to 29 s each on 16 vCPUs (AMD EPYC).", "r²SCAN relaxation (12 atoms, 196 k-points, 5 steps): 9 s on 16 vCPUs (AMD EPYC).", "r²SCAN single point with band energies (12 atoms, 256 k-points, bands at 150 k-points): 15 s on 16 vCPUs (AMD EPYC).", "Together these used 49 vCPU-minutes."]}}